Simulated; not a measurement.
{"step": "MoOCl* → MoO* + Cl*", "covered_by": "O*, 16 in the cell, or 11.8 a nm²", "face": "Mo₃Si(110)", "about": "Part of a network of reactions for the thermal atomic layer deposition of Mo3Si on itself. The slab was cut from the crystal at rev-vdW-DF2's lattice (a = 4.891 Å), and is 6.7 Å thick, with its lowest 44% of atoms held and Si outermost. In rev-vdW-DF2 it had the lowest surface energy of 15 endings of 5 low-index faces that aren't polar, each in its smallest cell, at chemical potentials midway between those of the film's equilibria with its two neighbouring solids. In rev-vdW-DF2's tests of this slab with Cl, CO and an adatom, a finer k-mesh than the energies' moved an energy of adsorption by up to 0.008 eV (0.5%), a wider cell (where the site was the same) by 0.005 eV (0.3%), and more held layers by 0.05 eV (3.1%), where the percentages are of those energies' mean size.", "method": "Plane-wave PAW DFT in our DFT code. rev-vdW-DF2 made the structures and vibrations, from starts that learned potentials proposed, and r²SCAN+rVV10, optB88-vdW and RPBE are single points on those structures. optB88-vdW is close kin to rev-vdW-DF2, so their agreement shows little. RPBE has no dispersion, so it binds large fragments too weakly, to the slab and to each other. A star marks what is adsorbed. Energies are electronic, with no zero-point energy unless they say so. PET-MAD ran with D3 dispersion. The slab is Mo48Si24, with its lowest 32 atoms held, in a cell of 1.35 nm² by 22.5 Å, with a dipole correction. Its k-mesh is 2×2 shifted for structures and 3×3 shifted for energies, which are extrapolated from a Gaussian smearing of 0.2 eV. Each energy had a search for lower electronic states. rev-vdW-DF2's also tested for a magnet, and the other methods have spin only where it found one. In a bond or a structure the slab's atoms are marked (s) and the layer's (l), and z is from the slab's highest atom under the layer alone. Atoms count as bonded within 1.22 times the sum of their covalent radii plus 0.1 Å, and hollows of different stacking aren't told apart. Wavenumbers are with the slab held still, so by the reduced mass the stretch of a bond to one of its atoms is too low, by up to about half where that atom is much the lighter. The layer is held still too, so the stretch of a heavy atom's bond to one of its light atoms can be several times too low. The layer's copies are spectators, and whatever the equation names is added to them. Every structure has that same count, which stay whole on the slab but are arranged anew, and its energy is taken against the layer alone, as its own search arranged it, which needn't be the lowest way. What is added can squeeze the spectators into the rest of a small cell, which can cost more than on a wide face at this coverage. Only a metal atom that is added, bare or in a complex, may bond to spectators, and not if one of its ligands is their like. Any other bond to one counts as another species, and so as another step. Whether such a layer would form, or last at a process's temperature, isn't tested here. Each reactant and product is at its lowest found, in a cell of its own with the whole layer.", "the_layer_alone_in_rev-vdW-DF2": {"copies_by_their_bonds": {"O to 2 Mo and 1 Si": 14, "O to 2 Si": 2}, "it_rebuilds_the_face": "It moves atoms of the slab by up to about 1.1 Å."}, "search": "The learned potential PET-MAD began 18 scans and 40 guesses with the bonds half made, tried tops in 64 further arrangements of the spectators, and refined the lowest. DFT tried 2 of its lowest paths, and a lower one may exist. Moves between sites, of the spectators too, are taken to be faster than the step.", "known_errors": ["Against 15 barriers of small molecules on Ru, Rh, Ir and NiAl, derived from measurements (three are those of functionals that match molecular beams, one of them RPBE), the mean absolute error was 0.41 eV (46% of the mean size) in rev-vdW-DF2, 0.50 (55%) in r²SCAN+rVV10, 0.35 (39%) in optB88-vdW and 0.16 (18%) in RPBE. On average rev-vdW-DF2 put the 7 from the gas 0.56 eV (77%) too low, the 5 splittings on the surface 0.29 eV (31%) too low and the 3 recombinations 0.28 eV (22%) too high. In rev-vdW-DF2, 29 differences between them of over 0.2 eV (0.87 on average) were 58% off, and 86% had the right sign. So rev-vdW-DF2 missed our pass mark (0.2 eV and 25%, with differences under 50% off and 85% right in sign). RPBE met it. Trends between faces are barely tested. No measured case had a halogen, a precursor or a large ligand, or was on Mo or a silicide.", "In all 26 whole reactions that were checked against tabulated enthalpies (of metal halides, carbonyls and RuO₄), all four methods put the way from the gaseous precursor to the film too far uphill, by a mean 1.6 to 1.9 eV a molecule (47% to 57% of the mean size). Their spread doesn't show this error, and how it's shared among the steps is unknown.", "That check is of clean faces. Among spectators only two values were checked, water's binding among O on Ru and CO's barrier to burning among O on Rh (with 0.44 of a layer, against the measured 0.5), and the mean absolute error was 0.18 eV (20% of the mean size) in rev-vdW-DF2, 0.33 (37%) in r²SCAN+rVV10, 0.18 (21%) in optB88-vdW and 0.27 (30%) in RPBE. These are too few for a pass.", "A lower arrangement may exist. A fragment that is no step's reactant has seldom had such a start.", "Of 161 random states and tops on covered faces, a search twice as long from another seed found one lower by over 0.1 eV for 29 (18%), by 1.12 eV at most, and only a higher one for 25. It found one for 1 of the 2 that had none.", "In 14 random cases with no spin in the narrower cells, VASP's r²SCAN+rVV10 gave the saddles' heights over their two ends within 0.008 eV of this program's on average (1.0% of their mean size), and 0.04 eV at worst."], "outcome": "The top is a saddle that was converged on DFT's forces, with a negative curvature along its mode. DFT relaxations from its two sides gave the structures before and after it. Those could stop at 0.05 eV/Å, so either may be a shelf and no true minimum.", "top_above_the_reactants_eV": {"covered": {"rev-vdW-DF2": 1.67, "r²SCAN+rVV10": 1.74, "optB88-vdW": 1.66, "RPBE": 1.98, "range": "0.32 eV, 18% of their mean size (0.08 eV without RPBE)"}, "clean": {"r²SCAN+rVV10": 0.97, "optB88-vdW": 0.89, "RPBE": 1.02}}, "top_above_the_products_eV": {"covered": {"rev-vdW-DF2": 0.93, "r²SCAN+rVV10": 0.97, "optB88-vdW": 1.1, "RPBE": 1.17, "range": "0.24 eV, 23% of their mean size (0.17 eV without RPBE)"}, "clean": {"r²SCAN+rVV10": 0.23, "RPBE": 0.39}}, "reaction_energy_eV": {"covered": {"rev-vdW-DF2": 0.74, "r²SCAN+rVV10": 0.77, "optB88-vdW": 0.56, "RPBE": 0.81, "range": "0.25 eV, 35% of their mean size (0.21 eV without RPBE)", "signs": "agree"}, "clean": {"rev-vdW-DF2": 0.6, "r²SCAN+rVV10": 0.75, "optB88-vdW": 0.62, "RPBE": 0.63}}, "rise_of_the_top_from_the_clean_face_eV": {"r²SCAN+rVV10": 0.89, "optB88-vdW": 1.04, "RPBE": 1.52, "signs": "agree"}, "rates": {"about": "By transition-state theory, at kT/h over the highest in free energy of the top and the two sides, with no tunnelling, diffusion or count of equivalent paths. Where two fragments meet, a constant is per site, and is to be multiplied by both coverages. The adsorbate's atoms vibrate harmonically on a rigid slab, with imaginary modes and those under 50 cm⁻¹ raised to that, which understates the entropy of what is loosely bound. They leave out the layer's own vibrations and the entropy of its arrangements.", "°C": [200, 300, 400], "forward": {"rev-vdW-DF2_zero_point_change_to_the_top_eV": -0.01, "rev-vdW-DF2_prefactor_over_the_top_at_300_°C_per_s": "1.5e+12", "log10_rate_constant_per_s": {"rev-vdW-DF2": [-5.5, -2.4, -0.2], "r²SCAN+rVV10": [-6.3, -3.1, -0.8], "optB88-vdW": [-5.4, -2.3, -0.2], "RPBE": [-8.8, -5.1, -2.6], "range": [3.4, 2.8, 2.4], "range_without_RPBE": [0.9, 0.8, 0.6]}}, "backward": {"rev-vdW-DF2_zero_point_change_to_the_top_eV": -0.01, "rev-vdW-DF2_prefactor_over_the_top_at_300_°C_per_s": "3.8e+12", "log10_rate_constant_per_s": {"rev-vdW-DF2": [2.8, 4.5, 5.7], "r²SCAN+rVV10": [2.4, 4.2, 5.4], "optB88-vdW": [1.0, 3.0, 4.5], "RPBE": [0.3, 2.4, 3.9], "range": [2.5, 2.1, 1.8], "range_without_RPBE": [1.8, 1.5, 1.2]}}}, "in_rev-vdW-DF2": {"apart": {"MoOCl*": "Mo to 3 Mo and 3 Si; O to 1 Si", "MoO*": "Mo to 3 Mo and 3 Si; O to 1 Si", "Cl*": "Cl to 1 Si"}, "along_the_path": {"before": {"eV_against_the_top_on_the_structures_mesh": -0.62, "parting_Mo1–Cl2_Å": 2.29, "bonded": "Mo to 3 Mo and 3 Si; O to 1 Si"}, "top": {"eV_against_the_top_on_the_structures_mesh": 0.0, "parting_Mo1–Cl2_Å": 3.22, "bonded": "Mo to 3 Mo and 3 Si; Cl to 1 Mo and 1 Si; O to 1 Si"}, "after": {"eV_against_the_top_on_the_structures_mesh": -0.1, "parting_Mo1–Cl2_Å": 3.74, "bonded": "Mo to 3 Mo and 3 Si; Cl to 1 Mo and 1 Si; O to 1 Si"}}, "at_the_top": {"bonds_to_the_slab_Å": {"Mo1–Si(s)": [2.33, 2.41, 2.72], "Mo1–Mo(s)": [2.84, 2.96, 3.0], "Cl2–Si(s)": [2.38], "Cl2–Mo(s)": [2.73], "O3–Si(s)": [1.66]}, "own_bonds_Å": {"Mo1–O3": 1.93}, "bader_charge_e": -1.31, "bader_charges_e": {"Mo1": 0.6, "Cl2": -0.61, "O3": -1.3}, "work_function_eV": {"the_layer_alone": 5.89, "with_it": 5.81}, "wavenumbers_cm-1": "84i 125 151 180 182 220 281 595 650", "to_the_nearest_spectators_Å": ["O3–O(l) 2.91", "Cl2–O(l) 3.00", "Cl2–O(l) 3.01"], "structure_Å": "Mo1 0.00 0.00 0.51; Cl2 3.10 -0.44 1.26; O3 -1.61 0.57 1.39; Mo(s) -1.18 0.99 -2.06; Mo(s) 0.81 -0.46 -2.18; Mo(s) -1.72 -1.70 -1.19; Si(s) 0.96 1.84 -0.55; Si(s) -2.65 0.43 0.11; Si(s) 0.66 -2.21 -0.20; Mo(s) 3.33 0.89 -1.12; Si(s) 4.56 -1.83 0.01; O(l) -3.99 1.38 -0.08; O(l) 2.13 -2.93 -0.12; O(l) 5.89 -0.84 0.21"}}, "notes_on_the_results": {"doubts": ["MoOCl*, with the layer, moves an atom of the slab by about 1.11 Å, so it doesn't simply lie on the face as that was cut.", "MoO*, with the layer, moves an atom of the slab by about 1.05 Å, so it doesn't simply lie on the face as that was cut.", "Cl*, with the layer, moves an atom of the slab by about 1.52 Å, so it doesn't simply lie on the face as that was cut.", "The top, with the layer, moves an atom of the slab by about 1.07 Å, so it doesn't simply lie on the face as that was cut."]}, "run_times": ["a search for a fragment's layers with the learned potential PET-MAD (104 atoms): 3,660 s on 16 vCPUs (AMD EPYC).", "anneals by molecular dynamics, and relaxations with a learned potential, and not DFT (88 atoms): 90 s on one shared H100.", "relaxations with a learned potential, and not DFT (88 atoms): 2 s on one shared H100.", "rev-vdW-DF2 relaxation of a slab in our DFT code, 5 runs (88 atoms): 62 to 157 s each on 16 vCPUs (AMD EPYC).", "rev-vdW-DF2 single point on a slab in our DFT code, with a search for lower electronic states, 3 runs (88 to 91 atoms): 33 to 612 s each on 16 vCPUs (AMD EPYC).", "a search for a fragment's poses with the learned potential PET-MAD (75 atoms): 342 s on 16 vCPUs (AMD EPYC).", "a search for a step's saddles with the learned potential PET-MAD, 2 runs (75 to 91 atoms): 1,009 to 2,285 s each on 16 vCPUs (AMD EPYC, Intel Xeon).", "a search for a fragment's poses among spectators with the learned potential PET-MAD (91 atoms): 861 s on 16 vCPUs (Intel Xeon).", "rev-vdW-DF2 search for a saddle and its ends in our DFT code, with the learned potential PET-MAD choosing the steps (91 atoms): 771 s on 16 vCPUs (AMD EPYC).", "r²SCAN+rVV10 single point on a slab in our DFT code, with a search for lower electronic states, 2 runs (88 to 91 atoms): 220 to 348 s each on 16 vCPUs (AMD EPYC, Intel Xeon).", "optB88-vdW single point on a slab in our DFT code, with a search for lower electronic states, 2 runs (88 to 91 atoms): 63 to 65 s each on 16 vCPUs (AMD EPYC).", "RPBE single point on a slab in our DFT code, with a search for lower electronic states, 2 runs (88 to 91 atoms): 51 to 64 s each on 16 vCPUs (AMD EPYC).", "rev-vdW-DF2 force constants of an adsorbate by finite differences in our DFT code (91 atoms): 253 s on 16 vCPUs (AMD EPYC)."]}